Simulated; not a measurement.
{"formula": "BaSi2O5", "space_group": "Pnma", "property": "Seebeck coefficient against doping and temperature", "of": {"carriers": "holes"}, "method": {"name": "Boltzmann equation at a constant relaxation time, on HSE06's bands with spin–orbit coupling, as our own script fitted them to its levels and r²SCAN's", "program": "The DFT code and BoltzTraP2 26.3.1", "known_error": "In our only tests with gaps over 1 eV in r²SCAN, on three oxides and TiCoSb, whose gaps reach 2.2 eV, it fell short of all 14 measured coefficients, typically by a third. Our checks add no k-points between the lines that a note describes, so a value can occasionally be off by several times what they show, above all where many bands cross near an edge, as in a supercell."}, "notes": ["Each mass is that of one parabolic band with as many holes and the same conductivity or Seebeck coefficient.", "The values without an axis are for grains of all orientations side by side.", "While one sign of carrier conducts, the coefficient depends on how the relaxation time changes with energy, and not on its length. The second set of values has scattering in proportion to the density of states, which in doped crystals missed measurements by more, nearly always falling short, and sometimes had the wrong sign.", "Doping only moves the Fermi level in the static crystal's bands, which is crude at 10²¹ per cm³. Phonon drag and polarons are left out, and whether the crystal can be so doped or so heated isn't calculated.", "The remaining notes are on the crystal's structure and ground state.", "The gap in r²SCAN is typically 20 to 30% too narrow, by our tests."], "caution": "Some of these results are doubtful; see the notes after them.", "values": {"net_doping_per_cm3": [1e+18, 1e+19, 1e+20, 1e+21], "seebeck_coefficient_microvolt_per_K": {"300 K": [751, 553, 356, 172], "600 K": [818, 619, 421, 223], "900 K": [845, 646, 448, 249]}, "seebeck_coefficient_with_scattering_by_density_of_states_microvolt_per_K": {"300 K": [689, 491, 294, 115], "600 K": [781, 583, 385, 193], "900 K": [825, 626, 428, 232]}, "seebeck_coefficient_by_axis_microvolt_per_K": {"a": {"300 K": [null, null, null, null], "600 K": [null, null, null, null], "900 K": [null, null, null, null]}, "b": {"300 K": [765, 566, 369, 184], "600 K": [823, 625, 426, 228], "900 K": [843, 645, 446, 246]}, "c": {"300 K": [727, 528, 331, 140], "600 K": [799, 600, 402, 207], "900 K": [864, 666, 468, 275]}}, "conductivity_over_relaxation_time_1e18_per_ohm_m_s": {"300 K": [0.0067, 0.067, 0.66, 6.0], "600 K": [0.0047, 0.047, 0.47, 4.4], "900 K": [0.0035, 0.035, 0.35, 3.4]}, "conductivity_over_relaxation_time_by_axis_1e18_per_ohm_m_s": {"a": {"300 K": [null, null, null, null], "600 K": [null, null, null, null], "900 K": [null, null, null, null]}, "b": {"300 K": [0.016, 0.16, 1.6, 15], "600 K": [0.012, 0.12, 1.2, 11], "900 K": [0.0091, 0.091, 0.9, 8.6]}, "c": {"300 K": [0.0016, 0.016, 0.16, 1.4], "600 K": [0.00092, 0.0092, 0.091, 0.81], "900 K": [0.00069, 0.0069, 0.068, 0.64]}}, "fermi_level_below_the_valence_band_top_eV": {"300 K": [-0.16, -0.1, -0.04, 0.03], "600 K": [-0.39, -0.27, -0.15, -0.02], "900 K": [-0.63, -0.45, -0.27, -0.09]}, "conductivity_mass_in_electron_masses": {"300 K": [4.2, 4.2, 4.3, 4.7], "600 K": [6.0, 6.0, 6.0, 6.4], "900 K": [8.0, 8.0, 8.0, 8.4]}, "seebeck_mass_in_electron_masses": {"300 K": [7.3, 7.3, 7.4, 7.5], "600 K": [6.2, 6.1, 6.1, 5.9], "900 K": [5.1, 5.1, 5.0, 4.8]}, "highest_power_factor_over_relaxation_time_1e10_W_per_m_K2_s": {"300 K": 18, "600 K": 22, "900 K": 21}, "doping_at_that_power_factor_per_cm3": {"300 K": 1e+21, "600 K": 1e+21, "900 K": 1e+21}, "seebeck_coefficient_at_that_power_factor_microvolt_per_K": {"300 K": 172, "600 K": 223, "900 K": 249}, "gap_of_these_bands_eV": 6.6}, "structure": {"cell": {"a": 13.56, "b": 7.699, "c": 4.632}, "sites": [["Ba", "4c", 0.0437, 0.25, 0.2155], ["Si", "8d", 0.1834, 0.5481, 0.6378], ["O", "4c", 0.3383, 0.25, 0.0446], ["O", "8d", 0.0865, 0.0374, 0.7618], ["O", "8d", 0.219, 0.0541, 0.3458]], "relaxed_in": "r²SCAN", "starting_structure": "a measured one from the Crystallography Open Database"}, "ground_state": {"method": "r²SCAN", "program": "dft", "energy_above_hull_meV_per_atom": 0, "magnetic_order": "none"}, "notes_on_the_results": {"notes": ["The bands are r²SCAN's, corrected by a fit to HSE06's own levels at 35 k-points. Near the edges the fit misses a point that is left out of it by about 2 meV, on average.", "The bands have a gap of 6.60 eV, against a gap of 5.50 eV in r²SCAN with spin–orbit coupling.", "The sums count the calculated bands' states within 1.2 eV of the band edges, with BoltzTraP2's limit on the Fermi function's argument (fd._FD_XMAX) set to 60. For the second set, our script finds the mean squared velocity at each energy in bins of 0.005 meV, on up to eight randomly shifted k-meshes.", "BoltzTraP2 interpolated the bands from 224 k-points that symmetry leaves distinct, and misses further points near the edges by about 1 meV. The crystal's lattice planes lie up to 13.6 Å apart, so each k-point near a band edge was put on a line of 12 across the zone, at right angles to those planes. As a check, the sums were repeated with lines of half as many, and with a Fourier series that is smoother from one line to the next, each time with other random shifts. That changes the given tables of Seebeck coefficients and conductivities by 4% or less, with a coefficient's size taken as at least 86 μV/K and at most 500. Any that it changes by over 5%, or doesn't give, is null, as is an axis's coefficient wherever its conductivity is. So is any mass or power factor that rests on one, or itself changes by over 10%, or whose best doping isn't settled.", "The highest power factor is sought among the dopings of 10¹⁷ to 10²¹ per cm³ that give the coefficient the carriers' own sign, and leave the Fermi level within 0.5 eV of the gap. At 300, 600 and 900 K it is still rising at one of those limits."]}, "run_times": {"this_property": ["r²SCAN+SOC single point with band energies, 7 runs (32 atoms, 24 k-points): from 21 s (bands at 5 k-points) to 4.9 min (bands at 78 k-points) on 16 vCPUs, summing to 11 min.", "Gaussian-process model of a hybrid's correction to the bands, 3 runs: 1 to 2 s each on 4 vCPUs (AMD EPYC), summing to 4 s.", "HSE06+SOC single point with band energies, 3 runs (32 atoms, 8 k-points, light settings): from 2.3 min (bands at 9 k-points) to 2.9 min (bands at 12 k-points) on 32 vCPUs (AMD EPYC), summing to 7.8 min.", "BoltzTraP2, band interpolation and Boltzmann transport, 3 runs (32 atoms, 20 bands): from 19 s (155 irreducible k-points) to 22 s (224 irreducible k-points) on 4 vCPUs (AMD EPYC), summing to 61 s.", "Together these used 7.3 vCPU-hours."]}}